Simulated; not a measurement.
{"formula": "LiAgTcBr6", "space_group": "P-31c", "property": "effective masses", "method": {"name": "r²SCAN+rVV10 without spin–orbit coupling or phonons, as the bare bands' conductivity masses, averaged over each edge's carriers at 300 K", "program": "The DFT code and BoltzTraP2 26.3.1"}, "notes": ["A carrier's mass is the harmonic mean over directions.", "The distance to the next band is the least at one k-point, among the states within 0.1 eV of the edge.", "The masses are averaged over magnetic domains.", "The moments are held in their order, which a real crystal may have lost at 300 K. Another order, even of nearly the same energy, can halve or double a heavy mass.", "The remaining notes are on the crystal's structure and ground state.", "Without a U, the gap in r²SCAN+rVV10 of a compound with moments on an open d shell can be several times too narrow.", "r²SCAN+rVV10 can choose the wrong magnetic order, or give one to a crystal that really has none."], "caution": "Some of these results are doubtful; see the notes after them.", "structure": {"cell": {"a": 6.611, "c": 12.196}, "sites": [["Li", "2c", "1/3", "2/3", 0.25], ["Ag", "2b", 0, 0, 0], ["Tc", "2d", "2/3", "1/3", 0.25], ["Br", "12i", 0.0162, 0.3618, 0.6302]], "relaxed_in": "r²SCAN+rVV10", "starting_structure": "a calculated one from the Alexandria database"}, "values": {"electron_mass_mₑ": 4.2, "electron_masses_by_direction_mₑ": {"in the ab plane": 3.7, "along c": 6.2}, "electron_density_of_states_mass_mₑ": 4.2, "effective_density_of_conduction_states_at_300_K_per_cm3": 2.1e+20, "distance_to_the_next_conduction_band_of_its_spin_eV": 0.0, "hole_mass_mₑ": 1.7, "hole_masses_by_direction_mₑ": {"in the ab plane": 2.5, "along c": 1.1}, "hole_density_of_states_mass_mₑ": 1.6, "effective_density_of_valence_states_at_300_K_per_cm3": 5e+19, "distance_to_the_next_valence_band_of_its_spin_eV": 0.04}, "ground_state": {"method": "r²SCAN+rVV10", "program": "dft", "energy_above_hull_meV_per_atom": 16, "magnetic_order": "antiferromagnetic"}, "notes_on_the_results": {"notes": ["The gap of these bands, 1.26 eV, is well under HSE06's, 2.11, so their edges may be other states than the real ones, or have other shapes.", "The magnetic cell is twice as large as the crystal's primitive cell. That folds the bands, so the next band can be the same one, brought from another wavevector."], "on_the_method": {"known_error": "We have no test on magnets or on bands as narrow as its electrons', whose masses depend strongly on the functional, and whose real carriers often hop as small polarons."}}, "run_times": {"this_property": ["r²SCAN+rVV10 single point with band energies, 10 runs (36 atoms, 54 k-points, spin-polarised): from 39 s (bands at 1 k-point) to 3.5 min (bands at 132 k-points) on 16 vCPUs, summing to 24 min.", "BoltzTraP2, band interpolation and Boltzmann transport (36 atoms, 28 bands, 433 irreducible k-points): 17 s on 4 vCPUs (AMD EPYC).", "Together these used 6.4 vCPU-hours."]}}